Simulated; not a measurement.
{"formula": "Hf6IrAl2", "space_group": "P-62m", "property": "orbital make-up of the electronic states", "method": {"name": "r²SCAN, with Löwdin's projections of the states", "program": "our DFT code", "known_error": "In our tests on 61 crystals, our DFT code and VASP agreed within 0.05 eV on a centre and 1 point on a share nine times in ten, but another choice of orbitals often changes a share by 10 to 60% of itself, and typically moves a centre by 0.1 eV, or by 0.3 for an early metal's d and 0.7 for a metal's p."}, "notes": ["Our DFT code projects the states on free atoms' orbitals, made orthogonal by Löwdin's method, and our own script averages over energy, so counts and shares are approximate.", "A shell's centre is the mean energy of the middle 80% of its filled states, over all its element's atoms, and its marks are the means around their 10% and 90% points. Its count includes its share of the bonds, so a formally empty shell has one too.", "Energies are from the Fermi level, and states are counted down to −12 eV, or −17 for Hf 5d and Al 3p. A shell may have gaps between its marks, so its centre is a mean and needn't be a level. Weight in a distant band can pull a mark far out, and the centre too.", "Densities of states are of both spins, and are converged to about 5%, except beside narrow peaks and in dips. Those at the Fermi level are averaged over about 0.1 eV, so beside a steep edge they take in its tail.", "The rest of the states lies in shells that aren't named, such as most elements' outer s, or in no orbital, as between the atoms. Most metals' empty p shells aren't projected on, so their neighbours' counts and shares take in part of that weight.", "These states are calculated without spin–orbit coupling, which would split Hf 5d and Ir 5d."], "structure": {"cell": {"a": 7.918, "c": 3.325}, "sites": [["Hf", "3f", 0.3973, 0, 0], ["Hf", "3g", 0.7373, 0, 0.5], ["Ir", "1a", 0, 0, 0], ["Al", "2d", "1/3", "2/3", 0.5]], "relaxed_in": "r²SCAN", "starting_structure": "a calculated one from the Alexandria database"}, "values": {"filled_shells": {"Hf 5d": {"electrons_per_atom": 3.0, "centre_eV": -1.76, "lower_mark_eV": -4.5, "upper_mark_eV": -0.3}, "Ir 5d": {"electrons_per_atom": 7.9, "centre_eV": -3.52, "lower_mark_eV": -4.5, "upper_mark_eV": -1.7}, "Al 3p": {"electrons_per_atom": 2.4, "centre_eV": -2.28, "lower_mark_eV": -5.2, "upper_mark_eV": -0.5}}, "states_at_the_fermi_level_per_eV_per_atom": 0.88, "mean_states_per_eV_per_atom_in_ranges_from_the_fermi_level": {"−1.5 to 0 eV": 1.01, "−0.3 to 0 eV": 1.04, "0 to 0.3 eV": 0.67, "0 to 1.5 eV": 0.58}, "shares_at_the_fermi_level_percent": {"Hf 5d": 75, "Al 3p": 6, "Ir 5d": 5, "the rest": 14}, "states_at_the_fermi_level_per_eV_per_atom_of_its_element": {"Hf 5d": 0.99, "Ir 5d": 0.37, "Al 3p": 0.25}}, "ground_state": {"method": "r²SCAN", "program": "our DFT code", "energy_above_hull_meV_per_atom": 12, "magnetic_order": "none"}, "notes_on_the_results": {"notes": ["Within 1.5 eV of the Fermi level the density of states, per eV and atom and averaged over about 0.1 eV, is highest (1.56) at −0.50 eV. It stays above half of that from −0.72 to +0.08 eV. Within 1.5 eV of the Fermi level it is lowest (0.51) at +0.60 eV."]}, "run_times": {"this_property": ["Our DFT code, r²SCAN single point with density of states (9 atoms, 275 k-points, 2,000-point k-mesh for the density of states): 36 s on 16 vCPUs (AMD EPYC)."]}}